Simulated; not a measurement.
{"formula": "La3Ni3Zn", "space_group": "Cmcm", "property": "dilute substitutional solute", "of": {"solute": "Ga"}, "method": {"name": "r²SCAN supercell, relaxed in a fixed cell and corrected for its strain", "program": "dft", "known_error": "In pure non-magnetic metals, plain r²SCAN missed 22 measured heats of solution by 0.13 eV on average and up to 0.5, 32 changes of volume by 0.6 Å³ and up to 3.8, with transition metals' the worst, and 18 bindings with a vacancy by 0.07 eV and up to 0.2, and all three heats at saturation were 0.3 to 0.7 eV too high; no compound was checked."}, "notes": ["One atom of Ga took the place of one of Zn or Ni or La in a supercell of 70 atoms that repeats every 10.1 Å, and the atoms were relaxed in the fixed cell. Each of five unlike sites was calculated.", "An element's sites are numbered in the order in which the structure lists them."], "structure": {"cell": {"a": 4.284, "b": 10.061, "c": 13.655}, "sites": [["La", "4c", 0, 0.0067, 0.25], ["La", "8f", 0, 0.2877, 0.1043], ["Ni", "4c", 0, 0.7034, 0.25], ["Ni", "8f", 0, 0.4286, 0.5829], ["Zn", "4a", 0, 0, 0]], "relaxed_in": "r²SCAN", "starting_structure": "a calculated one from the Materials Project"}, "values": {"replaces": "Zn", "heat_of_solution_from_its_element_eV": -1.2, "chemical_potential_of_the_replaced_atom_for_that_heat_from_its_element_eV": -0.55, "heat_of_solution_at_saturation_eV": 0.12, "change_of_volume_Å3_per_solute_atom": 0.9}, "ground_state": {"method": "r²SCAN", "program": "dft", "energy_above_hull_meV_per_atom": 0, "magnetic_order": "none"}, "notes_on_the_results": {"notes": ["Its heat of solution on Zn is −1.20 eV, counted from α-Ga (space group Cmce), so dissolving it gives off heat. That is for the growth of the host that favours the solute most, with a chemical potential, counted from the element at 0 K, of −0.55 eV for Zn, in equilibrium with solid LaNi from the Materials Project, solid La₁₁Ni₄Zn₉ from Alexandria and solid La₃Ni₄Zn₂ from OQMD. The heat would be −1.12 eV on Ni1, −0.70 eV on Ni2, −0.21 eV on La1 and 0.01 eV on La2, in the growth that favours each. At saturation the heat on Zn is 0.12 eV, with chemical potentials, counted from the elements at 0 K, of −1.32 eV for Ga and −0.55 eV for Zn, in equilibrium with solid LaNi from the Materials Project, solid La₁₁Ni₄Zn₉ from Alexandria, solid La₃Ni₄Zn₂ from OQMD and solid LaNiGa from the Materials Project. That heat depends on how stable solid La₁₁Ni₄Zn₉ and solid La₃Ni₄Zn₂ really are, for which only a predicted structure was used. The higher the heat at saturation, the less dissolves.", "With the Ga on Zn, relaxing moves the nearest atoms: 4 Ni by 0.03 Å outwards. The Ga stays on the site, and as nearest neighbours has 4 Ni at 2.55 Å. By the cell's stress and the host's bulk modulus, each atom of Ga would swell the crystal by 0.9 Å³, or 4% of a mean atom's volume. This state has no moments, and no run started with one on the solute.", "On Ni1 the Ga would change the volume by +9.5 Å³, and has 2 Ni at 2.57 Å and 7 La at 3.03 to 3.28 Å. On Ni2 it would change the volume by +9.2 Å³, and has 2 Zn at 2.57 Å, 2 Ni at 2.62 to 2.83 Å and 4 La at 3.11 Å. On La1 it would change the volume by −9.9 Å³, and has 7 Ni at 2.54 to 3.33 Å, 6 La at 3.32 Å and 2 Zn at 3.57 Å. On La2 it would change the volume by −15.4 Å³, and has 6 Ni at 2.68 to 2.94 Å, 3 Zn at 3.15 to 3.55 Å and 5 La at 3.17 to 3.45 Å.", "No site between the atoms was calculated. Each cell was relaxed again after the Ga had been pushed 0.3 Å off its place, so that no symmetry could hold it. That gained no more than 0.02 eV. A lower form may still have been missed. Zero-point motion and the entropy of vibrations are left out."]}, "run_times": {"this_property": ["Choice of a supercell: 4 s on 16 vCPUs (AMD EPYC).", "r²SCAN single point, 17 runs: from 95 s (14 atoms, 600 k-points) to 7.0 min (70 atoms, 18 k-points, spin-polarised) on 16 vCPUs (AMD EPYC), summing to 65 min.", "r²SCAN relaxation in a fixed cell, 15 runs (70 atoms, 18 k-points): from 58 s (4 steps) to 4.9 min (7 steps) on 16 vCPUs, summing to 36 min.", "Together these used 27 vCPU-hours.", "Its runs, timed or not, include those on the perfect crystal, but not any shared ones behind its elements' energies and its competing phases."]}}